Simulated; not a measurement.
{"formula": "PrAs2", "space_group": "P2_1/c", "property": "band gap", "method": {"name": "HSE06, without phonons or spin–orbit coupling", "program": "our DFT code", "known_error": "In our tests on six semiconductors with 4f electrons in the core, HSE06's gap was narrower than the measured one, mostly an edge of absorption, by 0.35 eV on average and by up to 0.6."}, "notes": ["HSE06's band edges were sought on its k-mesh, at points where the ground state's bands lie at or near their edges, and where its own levels pointed to a narrower gap. So a place that symmetry doesn't fix is usually taken from those bands, and is only rough.", "Real 4f levels can lie within the gap, and absorb light below it.", "Coordinates of k are in the reciprocal axes of the conventional cell.", "The remaining notes are on the crystal's structure and ground state.", "Pr is calculated as trivalent, with its 4f electrons held in the core, so their moment and levels are left out. Its PAW file is pslibrary's, regenerated with an added f projector that was set by agreement with VASP."], "caution": "The crystal's structure or ground state is in some doubt; see the notes after the results.", "values": {"band_gap_eV": 0.29, "gap_type": "indirect", "valence_top_at": "zone-boundary point k = (0.5, 0, 0)", "conduction_bottom_at": "zone-boundary point k = (0, 0.5, 0.5)", "least_direct_gap_eV": 1.08, "least_direct_gap_at": "near k = (0.46, 0, −0.82)"}, "structure": {"cell": {"a": 4.181, "b": 6.936, "c": 10.625, "beta": 106.41}, "sites": [["Pr", "4e", 0.0872, 0.1889, 0.3584], ["As", "4e", 0.2808, 0.6229, 0.4516], ["As", "4e", 0.4638, 0.146, 0.6682]], "relaxed_in": "r²SCAN", "starting_structure": "a calculated one from the Materials Project"}, "ground_state": {"method": "r²SCAN", "program": "our DFT code", "energy_above_hull_meV_per_atom": 15, "band_gap_eV": 0.15, "magnetic_order_without_4f_moments": "none"}, "notes_on_the_results": {"notes": ["The remaining notes are on the crystal's structure and ground state.", "Learned potentials relaxed some other structures of this formula and put them higher, and DFT didn't calculate them, so one may still be lower."]}, "run_times": {"this_property": ["Our DFT code, HSE06 single point with band energies (12 atoms, 48 k-points, bands at 8 k-points): 5.7 min on 16 vCPUs (AMD EPYC)."]}}